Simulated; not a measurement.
{"formula": "BaWO4", "space_group": "I4_1/a", "property": "the elastic constants, and the bulk, shear and Young's moduli", "method": {"name": "small strains, starting from the crystal as relaxed in LDA", "program": "our DFT code", "run_in": "LDA", "as_run": ["Our DFT code strained the relaxed crystal, in LDA."], "in_general": "The cell is strained slightly along each independent direction, its atoms are relaxed, and the elastic constants are read from the stresses, in the ground state's own method and magnetic order. The moduli are Hill's means for a dense polycrystal at 0 K. They say how a perfect crystal gives at first, and nothing of when it yields or breaks. Our DFT code, VASP or ABINIT gives the forces and stresses, and our own scripts fit the constants to them. Outside our DFT code they also relax the atoms, and they correct VASP's stress for its cutoff."}, "notes": ["Our DFT code strained the relaxed crystal, in LDA."], "values": {"bulk_modulus_in_GPa": 72, "shear_modulus_in_GPa": 26, "Young's_modulus_in_GPa": 71}, "structure": {"origin_choice": 2, "cell": {"a": 5.546, "c": 12.278}, "sites": [["Ba", "4a", 0, 0.25, 0.125], ["W", "4b", 0, 0.25, 0.625], ["O", "16f", 0.1354, 0.0211, 0.706]], "relaxed_in": "LDA", "starting_structure": "a calculated one from the Materials Project"}, "notes_on_the_results": {"notes": ["Elastic constants in GPa (atoms relaxed under strains of about 1%, x along a and y in the plane of a and b): C₁₁ = 109, C₁₂ = 73.1, C₁₃ = 50.5, C₃₃ = 89.3, C₄₄ = 28.5, C₆₆ = 43.1, C₁₆ = −12.5.", "A polycrystal, by Hill's mean: bulk modulus 71.6 GPa, shear modulus 26.5 GPa, Young's modulus 70.7 GPa, Poisson's ratio 0.34."]}, "run_times": {"this_calculation": ["Our DFT code, LDA relaxation in a fixed cell for the elastic constants, 4 runs (12 atoms, 128 k-points, 6 steps): 8 to 20 s each on 16 vCPUs (AMD EPYC), summing to 53 s.", "Our DFT code, LDA relaxation in a fixed cell for the elastic constants (12 atoms, 128 k-points, 3 steps): 8 s on 4 vCPUs (AMD EPYC).", "Together these used 15 vCPU-minutes."]}}